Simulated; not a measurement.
{"material": "amorphous Sn₅₅In₂₄Hf₁₄Zn₇ oxide", "family": "amorphous oxide semiconductors", "design": {"base": "Sn", "second": "Zn", "second_percent": 7, "third": "In", "third_percent": 24, "fourth": "Hf", "fourth_percent": 14}, "nominal_atomic_percent": {"Hf": 4.98, "In": 8.54, "O": 64.41, "Sn": 19.57, "Zn": 2.49}, "method": "One cell of this glass, which learned potentials quenched from the melt and DFT then relaxed. One cell's values scatter about the glass's. Springs kept the hot anions from pairing. So fast a quench leaves more disorder than a real glass has, and the composition may really crystallise or unmix. VASP then calculated the cells in r²SCAN+rVV10 at one k-point, without spin. A cell counts as relaxed if no force is over 0.15 eV/Å. A learned potential proposes how the ions follow a strain or a field, and directions in which it slides are pinned. That can leave one cell's modulus a fifth too high. The moduli are Voigt's averages, an upper bound. Neighbours are counted within 1.32 times the cation's usual distance to its three nearest anions, and their means are over the cations. The mean bond length averages each kind of bond's median. The formation energy is from the elements' crystals and molecules, whose runs had their own cutoff and k-meshes, with no correction. The electrons' responses are plain r²SCAN's. The spectrum is of independent electrons on a finer mesh, with the empty bands raised by HSE06's shift. Tauc's line is fitted where α is 30,000 to 200,000 per cm, and no gap is given where it ends well below the cells' lowest transitions. The index is at 633 nm, from ε∞ in a finite field, with that spectrum's dispersion.", "check_against_measurements": {"summary": "Against measurements on dense films and bulk glasses of oxides and oxynitrides, this method's mean error, and its root-mean-square error in a change, were: density 1% low and 5% (45 cases); Young's modulus 18% low and 21% (29 cases); index 1% high and 3% (34 cases); dielectric constant κ 3% low and 37% (76 cases); Tauc gap 13% low and 23% (31 cases, and 1 with no value). Over amorphous materials of all sorts, they were 1% high and 2% for 50 bond lengths, and 1% high and 13% for 53 coordination numbers. No formation energy or thermal conductivity was compared.", "properties": {"density": {"bar": "met", "least_change_taken_as_resolved": "12%"}, "Young's modulus": {"bar": "missed, with an error in a change of 21% (23% among films), against a bar of 11% and 64% for predicting no change", "least_change_taken_as_resolved": "26%"}, "refractive index": {"bar": "missed, with an error in a change of 4.1% among films, against a bar of 3.5% and 19% for predicting no change", "least_change_taken_as_resolved": "7%"}, "dielectric constant κ": {"bar": "missed, with an error in a change of 37% (45% among films), against a bar of 15% and 90% for predicting no change", "least_change_taken_as_resolved": "57%"}, "mean bond length": {"bar": "missed, with an error in a change of 2.7% among films, against a bar of 2% and 22% for predicting no change", "least_change_taken_as_resolved": "4%"}, "mean coordination number": {"bar": "missed, with an error in a change of 13% (15% among films), against a bar of 10% and 69% for predicting no change", "least_change_taken_as_resolved": "17%"}}}, "atoms_in_the_cell": {"Hf": 4, "In": 10, "O": 65, "Sn": 20, "Zn": 2}, "density_g_per_cm3": 7.003, "youngs_modulus_gpa": 111.541, "mean_coordination": 5.778, "mean_bond_length_angstrom": 2.091, "formation_energy_ev_per_atom": -1.976, "bulk_modulus_gpa": 107.152, "shear_modulus_gpa": 42.043, "failures": [], "structure_from_the_learned_potential": {"cubic_cell_side_angstrom": 10.892, "positions_angstrom": {"Hf": [[0.994, 9.418, 7.279], [10.745, 5.55, 1.962], [7.051, 9.577, 5.598], [7.543, 9.528, 1.365]], "In": [[10.124, 1.517, 1.877], [2.342, 3.911, 4.078], [4.744, 10.406, 2.091], [0.67, 6.836, 4.9], [4.885, 6.74, 1.895], [1.793, 0.713, 4.457], [6.497, 0.424, 9.458], [7.924, 6.572, 10.847], [9.135, 3.831, 4.942], [1.732, 8.641, 2.033]], "O": [[0.532, 9.496, 0.321], [1.424, 6.771, 0.901], [5.816, 6.137, 3.608], [0.135, 8.031, 3.248], [0.91, 2.681, 5.091], [1.2, 5.429, 3.408], [4.088, 4.353, 2.757], [5.066, 1.542, 2.565], [6.831, 7.209, 9.168], [2.185, 10.516, 8.728], [6.131, 2.349, 4.857], [10.749, 3.747, 1.161], [8.568, 8.374, 4.499], [0.711, 9.749, 5.317], [3.409, 7.887, 3.015], [9.117, 2.158, 3.699], [9.71, 7.17, 9.001], [7.31, 5.157, 5.335], [1.612, 4.688, 6.973], [3.963, 4.151, 5.469], [7.515, 10.317, 7.688], [4.141, 6.879, 10.861], [0.409, 7.493, 6.875], [1.812, 7.673, 9.167], [2.938, 10.051, 1.133], [2.341, 2.21, 2.869], [5.771, 8.388, 4.686], [4.941, 1.564, 8.442], [9.072, 10.466, 2.261], [2.618, 4.029, 0.132], [5.005, 6.701, 6.876], [0.491, 0.105, 2.992], [10.323, 5.336, 5.709], [6.71, 10.552, 3.435], [7.579, 7.856, 6.77], [6.363, 4.169, 8.111], [9.819, 6.78, 0.684], [5.402, 10.65, 6.187], [0.693, 5.336, 9.614], [8.236, 9.058, 10.45], [7.78, 7.641, 2.013], [10.022, 9.723, 8.118], [6.42, 5.561, 0.882], [8.264, 1.526, 9.013], [3.347, 1.511, 10.862], [3.598, 10.432, 4.034], [6.342, 0.077, 0.567], [2.94, 1.28, 6.291], [8.376, 4.325, 10.304], [8.833, 10.713, 5.401], [0.287, 0.803, 7.14], [2.103, 2.564, 8.845], [10.511, 3.367, 8.413], [9.187, 5.401, 3.224], [6.925, 3.656, 2.808], [3.709, 4.942, 8.759], [5.053, 9.815, 9.014], [8.069, 1.963, 1.248], [5.293, 3.128, 0.112], [8.696, 5.294, 7.732], [8.715, 2.557, 6.609], [2.738, 6.835, 5.403], [0.395, 1.44, 0.032], [5.571, 8.657, 1.222], [3.037, 9.238, 6.647]], "Sn": [[3.779, 2.73, 1.56], [3.841, 8.508, 4.915], [0.684, 3.342, 10.22], [6.8, 6.012, 7.35], [5.638, 4.245, 4.263], [8.249, 3.458, 8.421], [10.688, 5.675, 7.703], [9.182, 0.657, 7.265], [7.186, 1.619, 3.163], [7.732, 6.716, 3.777], [1.24, 2.562, 7.051], [7.105, 3.694, 0.807], [3.434, 5.559, 6.813], [2.579, 5.996, 10.168], [10.009, 9.755, 3.938], [4.018, 3.02, 9.43], [0.171, 7.759, 10.343], [1.881, 0.098, 10.636], [3.961, 10.794, 7.619], [8.339, 8.604, 8.489]], "Zn": [[4.705, 1.061, 4.93], [5.165, 8.272, 10.066]]}}, "structure_relaxed_by_dft": {"cubic_cell_side_angstrom": 10.864, "positions_angstrom": {"Hf": [[1.012, 9.363, 7.285], [10.709, 5.554, 1.964], [7.048, 9.564, 5.582], [7.526, 9.505, 1.379]], "In": [[10.122, 1.507, 1.862], [2.33, 3.886, 4.064], [4.726, 10.374, 2.092], [0.659, 6.814, 4.881], [4.847, 6.71, 1.892], [1.789, 0.692, 4.444], [6.475, 0.445, 9.455], [7.883, 6.555, 10.824], [9.116, 3.812, 4.921], [1.713, 8.667, 2.048]], "O": [[0.506, 9.51, 0.315], [1.401, 6.783, 0.894], [5.774, 6.105, 3.607], [0.113, 7.99, 3.222], [0.888, 2.661, 5.068], [1.202, 5.411, 3.395], [4.078, 4.323, 2.752], [5.044, 1.542, 2.583], [6.795, 7.2, 9.149], [2.193, 10.496, 8.696], [6.149, 2.331, 4.857], [10.723, 3.741, 1.161], [8.56, 8.349, 4.504], [0.713, 9.715, 5.31], [3.384, 7.86, 3.01], [9.128, 2.133, 3.689], [9.672, 7.152, 8.971], [7.285, 5.138, 5.337], [1.602, 4.671, 6.944], [3.958, 4.118, 5.466], [7.493, 10.304, 7.667], [4.113, 6.876, 10.827], [0.406, 7.46, 6.855], [1.767, 7.705, 9.13], [2.957, 9.991, 1.08], [2.3, 2.189, 2.833], [5.794, 8.354, 4.635], [4.936, 1.572, 8.409], [9.056, 10.453, 2.272], [2.62, 4.038, 0.129], [4.994, 6.684, 6.818], [0.541, 0.04, 2.939], [10.288, 5.313, 5.696], [6.702, 10.511, 3.426], [7.554, 7.84, 6.753], [6.324, 4.149, 8.128], [9.777, 6.763, 0.677], [5.386, 10.604, 6.153], [0.691, 5.331, 9.57], [8.241, 9.039, 10.434], [7.757, 7.619, 2.023], [10.005, 9.689, 8.108], [6.38, 5.54, 0.884], [8.258, 1.518, 9.017], [3.342, 1.511, 10.821], [3.584, 10.386, 4.012], [6.313, 0.077, 0.587], [2.948, 1.285, 6.258], [8.365, 4.326, 10.285], [8.822, 10.693, 5.389], [0.294, 0.797, 7.137], [2.117, 2.575, 8.814], [10.48, 3.349, 8.395], [9.145, 5.402, 3.216], [6.931, 3.647, 2.813], [3.693, 4.967, 8.73], [5.05, 9.799, 8.987], [8.064, 1.956, 1.236], [5.299, 3.096, 0.109], [8.658, 5.275, 7.717], [8.68, 2.541, 6.596], [2.726, 6.813, 5.388], [0.402, 1.44, 0.021], [5.564, 8.621, 1.227], [3.038, 9.207, 6.625]], "Sn": [[3.762, 2.713, 1.55], [3.858, 8.468, 4.902], [0.695, 3.342, 10.192], [6.772, 5.997, 7.346], [5.628, 4.216, 4.261], [8.227, 3.443, 8.409], [10.647, 5.665, 7.68], [9.166, 0.654, 7.26], [7.192, 1.604, 3.151], [7.677, 6.71, 3.793], [1.237, 2.555, 7.029], [7.094, 3.685, 0.811], [3.418, 5.542, 6.785], [2.546, 6.015, 10.14], [9.995, 9.722, 3.935], [4.033, 3.046, 9.392], [0.131, 7.78, 10.324], [1.884, 0.1, 10.597], [3.962, 10.772, 7.59], [8.307, 8.588, 8.471]], "Zn": [[4.69, 1.068, 4.903], [5.145, 8.282, 10.071]]}}, "run_times": ["melt and quench on the learned potential PET-MAD-S 1.6 (with VASP's single points, to correct its pressure), 6 runs (96 to 101 atoms): 2,703 to 5,227 s each on 16 vCPUs (AMD EPYC, Intel Xeon).", "r²SCAN+rVV10 relaxation in VASP, 6 runs (96 to 101 atoms): 1,050 to 4,316 s each on 16 vCPUs (AMD EPYC).", "r²SCAN response to a field in VASP, 4 runs (96 to 98 atoms): 1,688 to 3,523 s each on 16 vCPUs (AMD EPYC).", "r²SCAN+rVV10 force constants in VASP, 4 runs (96 to 98 atoms): 2,093 to 2,918 s each on 16 vCPUs (AMD EPYC, Intel Xeon).", "r²SCAN+rVV10 elastic constants in VASP, 6 runs (96 to 101 atoms): 2,330 to 3,427 s each on 16 vCPUs (AMD EPYC, Intel Xeon).", "HSE06 levels in VASP, 4 runs (96 to 98 atoms): 248 to 447 s each on 16 vCPUs (AMD EPYC).", "r²SCAN optical spectrum in VASP, 4 runs (96 to 98 atoms): 1,891 to 2,228 s each on 16 vCPUs (AMD EPYC)."]}